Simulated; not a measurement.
{"formula": "Na3Sn2ClF6", "space_group": "R-3c", "property": "electronic permittivity and Born charges", "method": {"name": "HSE06 perturbation theory, with the ions held, on the structure from r²SCAN", "program": "dft", "known_error": "In our tests of HSE06 on 19 crystals without moments, the electronic permittivity was typically 2% from the measured one, and at worst 35% too low."}, "notes": ["The indices and the reflectance, at normal incidence, hold well below the gap and above the vibrations, and the polarisability is by Clausius and Mossotti's relation. A single permittivity is a mean over directions, and the single index and the reflectance follow from the mean electronic permittivity. The principal indices are listed lowest first, and the birefringence is their spread.", "Tensors have x along a and y in the plane of a and b, and a Born tensor is that of the atom at its site's listed position, with a row for each direction of the field. An element's sites are numbered in the structure's order.", "The structure's stability wasn't tested in HSE06.", "The values leave out spin–orbit coupling.", "The remaining notes are on the crystal's structure and ground state.", "The gap of a halide in r²SCAN is typically 25 to 35% too narrow, by our tests."], "values": {"electronic_permittivity": 2.78, "refractive_index": 1.67, "principal_refractive_indices": [1.549, 1.722, 1.722], "birefringence": 0.172, "reflectance_below_the_gap": 0.062, "electronic_polarisability_Å3_per_formula_unit": 18.0, "electronic_permittivity_tensor": [[2.96, 0, 0], [0, 2.96, 0], [0, 0, 2.4]], "born_charges_e": [{"site": "Na1", "mean": 1.22, "tensor": [[1.19, -0.1, 0], [0.1, 1.19, 0], [0, 0, 1.29]]}, {"site": "Na2", "mean": 1.11, "tensor": [[0.99, -0.05, 0], [0.05, 0.99, 0], [0, 0, 1.34]]}, {"site": "Sn", "mean": 2.56, "tensor": [[2.5, -0.01, 0], [0.01, 2.5, 0], [0, 0, 2.69]]}, {"site": "Cl", "mean": -1.55, "tensor": [[-1.92, 0, 0], [0, -1.92, 0], [0, 0, -0.83]]}, {"site": "F", "mean": -1.17, "tensor": [[-0.89, -0.34, 0.52], [-0.3, -1.2, 0.55], [0.31, 0.37, -1.42]]}]}, "structure": {"cell": {"a": 5.722, "c": 42.993}, "sites": [["Na", "6b", 0, 0, 0], ["Na", "12c", 0, 0, 0.1844], ["Sn", "12c", 0, 0, 0.1081], ["Cl", "6a", 0, 0, 0.25], ["F", "36f", 0.0434, 0.418, 0.3069]], "relaxed_in": "r²SCAN", "starting_structure": "a calculated one from the Materials Cloud three-dimensional crystals database, as copied in the data set Massive Atomic Diversity"}, "ground_state": {"method": "r²SCAN", "program": "dft", "energy_above_hull_meV_per_atom": 0, "magnetic_order": "none"}, "run_times": {"this_property": ["HSE06 single point (24 atoms, 16 k-points): 21 s on 16 vCPUs (AMD EPYC).", "HSE06 DFPT permittivity and Born charges with their ground state (24 atoms, 16 k-points, further k-points of its own for the field's response): 58 s on 32 vCPUs (AMD EPYC).", "Together these used 37 vCPU-minutes."]}}